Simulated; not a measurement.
{"formula": "NaSrInAs2", "space_group": "C2/m", "property": "effective masses", "method": {"name": "r²SCAN+rVV10 without spin–orbit coupling or phonons, as the bare bands' conductivity masses, averaged over each edge's carriers at 300 K", "program": "The DFT code and BoltzTraP2 26.3.1", "known_error": "In our tests against HSE06 with spin–orbit coupling, r²SCAN's mean masses were 8% off for the electrons of 12 semiconductors and 13% off for the holes of nine, which were mostly too light."}, "notes": ["A carrier's mass is the harmonic mean over directions.", "The distance to the next band is the least at one k-point, among the states within 0.1 eV of the edge.", "Spin–orbit coupling on its heavy atoms can change the masses markedly."], "caution": "The crystal's structure or ground state is in some doubt; see the notes after the results.", "values": {"electron_mass_mₑ": 0.12, "electron_masses_by_direction_mₑ": {"along b": 0.093, "at 16° from the normal to the ab plane": 0.12, "at 16° from a": 0.17}, "electron_density_of_states_mass_mₑ": 0.11, "effective_density_of_conduction_states_at_300_K_per_cm3": 9.7e+17, "conduction_bottom_at": "Γ", "distance_to_the_next_conduction_band_eV": 0.7, "hole_mass_mₑ": 0.43, "hole_masses_by_direction_mₑ": {"along b": 0.17, "at 6° from the normal to the ab plane": 0.97, "at 6° from a": 9.1}, "hole_density_of_states_mass_mₑ": 1.2, "effective_density_of_valence_states_at_300_K_per_cm3": 3.2e+19, "valence_top_at": "Γ", "distance_to_the_next_valence_band_eV": 0.12}, "structure": {"cell": {"a": 15.747, "b": 4.408, "c": 10.775, "beta": 129.76}, "sites": [["Na", "4i", 0.1452, 0, 0.3987], ["Sr", "4i", 0.2814, 0, 0.8587], ["In", "4i", 0.4564, 0, 0.3103], ["As", "4i", 0.0868, 0, 0.8713], ["As", "4i", 0.3351, 0, 0.4072]], "relaxed_in": "r²SCAN+rVV10", "starting_structure": "a calculated one from the Alexandria database"}, "ground_state": {"method": "r²SCAN+rVV10", "program": "dft", "energy_above_hull_meV_per_atom": 65, "magnetic_order": "none"}, "notes_on_the_results": {"notes": ["The remaining notes are on the crystal's structure and ground state.", "At its size, the gap in r²SCAN+rVV10 is typically 20 to 40% too narrow, by our tests, and can be under half the real one."]}, "run_times": {"this_property": ["r²SCAN+rVV10 single point with band energies, 6 runs (10 atoms, 81 k-points): from 10 s (bands at 144 k-points) to 31 s (bands at 254 k-points) on 16 vCPUs (Intel Xeon), summing to 92 s.", "BoltzTraP2, band interpolation and Boltzmann transport (10 atoms, 4 bands, 691 irreducible k-points): 28 s on 4 vCPUs (AMD EPYC).", "Together these used 26 vCPU-minutes."]}}